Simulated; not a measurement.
{"formula": "Er", "space_group": "P6_3/mmc", "property": "the elastic constants, and the bulk, shear and Young's moduli", "method": {"name": "small strains, starting from the crystal as relaxed in optB88-vdW", "program": "VASP 6.6.1", "run_in": "optB88-vdW", "as_run": ["VASP strained the relaxed crystal, in optB88-vdW."], "in_general": "The cell is strained slightly along each independent direction, its atoms are relaxed, and the elastic constants are read from the stresses, in the ground state's own method and magnetic order. The moduli are Hill's means for a dense polycrystal at 0 K. They say how a perfect crystal gives at first, and nothing of when it yields or breaks. Our DFT code, VASP or ABINIT gives the forces and stresses, and our own scripts fit the constants to them. Outside our DFT code they also relax the atoms, and they correct VASP's stress for its cutoff.", "caveats": ["Our PAW files hold the 4f electrons of Er in the core, as those of a trivalent ion, so its 4f moments and levels are left out unless a method treats that shell by name."]}, "notes": ["VASP strained the relaxed crystal, in optB88-vdW."], "values": {"bulk_modulus_in_GPa": 46, "shear_modulus_in_GPa": 29, "Young's_modulus_in_GPa": 72}, "structure": {"cell": {"a": 3.544, "c": 5.494}, "sites": [["Er", "2c", "1/3", "2/3", 0.25]], "relaxed_in": "optB88-vdW", "starting_structure": "a measured one from the Crystallography Open Database"}, "notes_on_the_results": {"notes": ["Elastic constants in GPa (atoms relaxed under strains of about 2%, x along a and y in the plane of a and b): C₁₁ = 83.0, C₁₂ = 25.5, C₁₃ = 27.0, C₃₃ = 93.6, C₄₄ = 28.7.", "A polycrystal, by Hill's mean: bulk modulus 46.4 GPa, shear modulus 29.2 GPa, Young's modulus 72.4 GPa, Poisson's ratio 0.24."]}, "run_times": {"this_calculation": ["The learned potential PET-OMat, finite-difference Hessian to precondition DFT's relaxation, 4 runs (2 atoms): 1 to 9 s each on 4 vCPUs (Intel Xeon), summing to 20 s.", "VASP, optB88-vdW relaxation in a fixed cell for the elastic constants, 4 runs (2 atoms, 7,935 k-points): from 71 s (1 step) to 6.7 min (3 steps) on 16 vCPUs, summing to 14 min.", "Together these used 3.8 vCPU-hours."]}}